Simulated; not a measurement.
{"material": "amorphous SiO₂/largely crystalline HfO₂ with an oxide layer of 50% Al and 50% Tc", "family": "dipole layers between amorphous silica and largely crystalline hafnia", "design": {"dopant": "Tc", "codopant": "Al", "share": 50}, "added_cations_1e14_per_cm2": {"Al": 3.63, "Tc": 3.63}, "method": "Learned potentials made this structure. NEP89 quenched the two films, and PET-MAD relaxed them, and then, with every mass set to 25 u, melted the middle of the stack at 5000 K, held it at 3200 K for 4.5 ps, cooled it to 1400 K in 9 ps and then to 100 K, and relaxed it. r²SCAN at 500 eV (PAW, Γ point, dipole correction) then relaxed it for up to 12 steps, towards 0.12 eV/Å. Atoms tagged 0 stayed where the potentials put them, and those tagged 2 moved as one body. The undoped stacks' and crystalline oxides' values were calculated beforehand in the DFT code, with the same PAW files. A threshold shift is the vacuum step of a blank, which is the same stack with a layer of HfO₂, less this stack's. In trials with Tc alone, no chain of bonds joined the silica to the hafnia in 8 of 11 cells. The shift of such a cell is that of two separate faces with the oxide between them, and not of a bonded gate stack.", "check_against_measurements": "This method missed its check: for six elements, differences between mean shifts were 0.32 V off, where 0.25 was allowed and predicting no change gives 0.44. That supports a large change's direction, and not its size. The other quantities are unchecked. Measured with Al alone, in other stacks: +40 mV for each 10¹⁴/cm² (Suarez-Segovia et al., IEEE Electron Device Letters), and +0.12 V for 0.56 nm of its oxide (Zheng et al., IEEE Transactions on Electron Devices, 2022). No measured shift was compared for Tc.", "limits": "There is no silicon channel, gate metal or fixed charge, and the layer was put at the interface by hand. The potentials have no explicit long-range electrostatics. PET-MAD's energies favour large dipoles more than r²SCAN's do, so it probably exaggerates differences between layers. The slab's free faces can set its gap. The melt's height is fixed by an assumed volume for each oxide, which the added thickness mostly repeats.", "note": "This is one small glass. Its step scatters from glass to glass by 0.6 to 1.2 V, depending on the layer, so only the mean of many is a prediction. A state's shares are as the DFT code divides it among the atoms, and another division would give other shares.", "zero_of_the_shifts": "The blank only adds HfO₂ to HfO₂, which should shift nothing, yet its vacuum step lies 0.26 ± 0.05 V from that of the stack with no layer, for an unknown cause. So the zero of these shifts is unsure by about that much, and those from the blank were mostly more negative than the measured ones.", "r2SCAN": {"vacuum_step_hafnia_less_silica_eV": -0.988, "slab_gap_eV": 0.626, "highest_filled_state_shares": {"Si": 0.0, "O": 0.94, "Hf": 0.01, "Tc": 0.01, "Al": 0.04}, "lowest_empty_state_shares": {"Si": 0.01, "O": 0.48, "Hf": 0.0, "Tc": 0.5, "Al": 0.0}, "threshold_shift_V": -0.628, "largest_force_left_eV_per_angstrom": 0.065, "dopants": {"Al": {"effective_coordination_number": 3.84, "oxygen_bond_angstrom": 1.753, "share_of_its_oxygens_on_Si": 0.21, "share_of_its_oxygens_on_Hf": 0.43}, "Tc": {"effective_coordination_number": 3.88, "oxygen_bond_angstrom": 1.717, "share_of_its_oxygens_on_Si": 0.12, "share_of_its_oxygens_on_Hf": 0.25}}, "Si_O_Si_bridges": 45, "oxygens_on_one_Si": 6, "O_O_bonds": 0}, "structure_from_the_learned_potentials": {"cell_angstrom": [10.5, 10.5, 30.0], "elements": "Si O Si O O O O O O Si O O O O Si Si O Si O Si O O O O Si O Si Si O O Si O O Si Si Si O O O Si O Si O O O Si Si Si Si O O O O O O O O O O O Si Si O O Si O O Si O O O O Hf O O O O O O O O O O O Hf Hf Hf O Hf O O O O O Hf Hf O O Hf O Hf O O O Hf O O O O Hf Hf O O Hf O O O O Hf Hf O O Hf Hf O O Hf O O Hf O O O Hf Hf O O O Hf O Hf O Hf O O O O O O O O O Tc O O O Al O Tc O O O O Tc O Al O O Al Al O Tc", "tags": "1110101011001010111000011000011000001001101011011110011011100010000111001111212221121112122211122121222212112221222121112112111221111221122122221111111111111111111111111111", "positions_angstrom": [[5.048, 9.545, 11.193], [10.324, 0.912, 10.025], [2.517, 8.586, 11.333], [9.895, 1.526, 5.966], [6.207, 2.856, 12.378], [2.95, 8.216, 5.244], [4.002, 8.562, 11.987], [3.954, 6.67, 8.668], [8.535, 1.919, 11.679], [8.974, 0.613, 10.854], [7.539, 0.433, 5.197], [5.524, 9.154, 5.169], [1.616, 7.252, 11.431], [8.316, 4.594, 7.609], [7.79, 8.872, 12.354], [4.426, 3.384, 8.491], [4.326, 0.455, 10.868], [7.229, 4.476, 8.809], [2.08, 2.062, 10.311], [0.412, 2.685, 6.509], [1.203, 8.597, 7.155], [1.874, 0.763, 8.133], [1.94, 2.366, 6.092], [7.435, 5.838, 9.707], [8.274, 5.965, 11.101], [10.326, 4.081, 5.944], [7.068, 9.426, 5.639], [8.041, 10.284, 8.238], [0.317, 2.795, 8.137], [5.372, 8.749, 9.798], [1.238, 9.431, 13.731], [9.375, 7.399, 7.189], [2.1, 6.208, 6.738], [9.219, 7.242, 5.572], [4.06, 9.236, 5.898], [2.875, 1.327, 6.943], [0.27, 0.249, 14.161], [3.12, 4.274, 8.163], [8.546, 5.795, 5.246], [7.487, 3.173, 11.516], [6.399, 9.622, 12.07], [1.636, 7.568, 5.965], [7.856, 7.377, 11.805], [5.764, 4.244, 8.138], [7.421, 3.271, 9.877], [3.583, 1.933, 10.97], [8.265, 1.59, 6.074], [4.104, 8.277, 8.9], [0.594, 6.775, 10.268], [3.526, 2.362, 12.493], [7.863, 10.432, 9.83], [0.289, 7.352, 5.039], [3.415, 0.221, 5.899], [9.874, 5.962, 10.894], [2.776, 8.813, 9.725], [9.588, 9.929, 7.903], [8.003, 4.654, 12.007], [4.483, 2.943, 10.041], [9.03, 9.889, 11.975], [7.849, 1.303, 7.653], [10.303, 8.498, 7.952], [2.657, 5.803, 8.212], [1.409, 5.881, 9.222], [7.112, 9.356, 7.271], [8.732, 4.411, 6.065], [4.313, 8.902, 7.449], [8.168, 8.371, 5.037], [0.996, 1.67, 9.175], [1.722, 9.71, 12.211], [10.467, 8.071, 9.499], [4.19, 2.051, 7.589], [7.878, 3.098, 5.573], [4.158, 9.988, 19.206], [0.56, 7.132, 16.206], [0.781, 5.912, 21.3], [9.383, 8.977, 19.276], [0.741, 4.204, 24.962], [2.396, 3.473, 19.289], [4.242, 4.204, 24.962], [0.742, 9.453, 24.962], [9.494, 1.794, 22.953], [5.841, 0.41, 19.246], [4.835, 3.812, 17.661], [7.742, 9.452, 24.962], [2.539, 8.104, 16.525], [4.102, 4.612, 19.493], [5.997, 7.116, 20.858], [4.244, 9.452, 24.962], [2.454, 7.206, 20.866], [5.993, 9.77, 23.142], [5.991, 1.796, 22.953], [9.494, 9.769, 23.142], [2.497, 6.004, 19.268], [3.962, 8.872, 17.628], [0.53, 10.183, 19.535], [2.492, 8.302, 24.533], [4.239, 7.012, 24.9], [6.767, 1.872, 17.087], [9.493, 3.053, 24.535], [9.908, 6.467, 19.127], [4.243, 5.637, 23.432], [7.745, 4.203, 24.963], [7.745, 7.011, 24.903], [4.244, 1.762, 24.909], [9.892, 7.844, 17.682], [2.492, 4.521, 23.144], [8.233, 1.02, 14.66], [4.424, 3.025, 20.649], [9.493, 4.517, 23.14], [5.993, 3.052, 24.536], [9.493, 8.301, 24.533], [7.814, 0.738, 21.377], [0.743, 7.011, 24.906], [4.244, 0.39, 23.437], [2.487, 7.048, 22.948], [4.172, 5.821, 21.288], [0.743, 1.762, 24.908], [4.151, 0.557, 21.317], [0.691, 4.658, 19.624], [9.414, 7.536, 20.814], [2.494, 1.8, 22.954], [7.521, 8.269, 20.816], [9.293, 2.186, 20.777], [2.493, 3.054, 24.537], [0.787, 0.639, 21.342], [0.88, 8.477, 20.811], [2.454, 2.003, 20.805], [5.994, 4.52, 23.144], [5.994, 7.045, 22.95], [6.002, 1.54, 20.849], [7.871, 5.85, 21.305], [0.682, 3.151, 21.023], [6.375, 6.615, 14.616], [7.744, 0.387, 23.435], [0.742, 5.639, 23.432], [6.12, 5.544, 19.477], [2.431, 0.556, 19.335], [7.743, 1.761, 24.904], [0.744, 0.39, 23.436], [1.538, 5.675, 14.001], [7.745, 5.636, 23.433], [9.496, 7.045, 22.95], [5.993, 8.302, 24.532], [2.494, 9.773, 23.145], [7.968, 8.86, 14.013], [4.366, 4.774, 13.838], [0.424, 4.267, 17.505], [10.355, 3.159, 15.027], [0.067, 8.3, 13.816], [2.559, 3.67, 15.702], [2.359, 9.179, 14.834], [9.298, 9.591, 16.302], [0.977, 3.15, 16.273], [9.245, 4.036, 19.658], [9.12, 5.979, 14.455], [4.165, 1.149, 17.24], [4.794, 3.224, 13.31], [1.085, 1.574, 16.858], [7.679, 6.04, 15.474], [8.072, 7.119, 16.818], [9.829, 1.209, 19.208], [4.275, 8.282, 20.405], [7.302, 4.509, 16.063], [9.133, 10.122, 14.682], [5.128, 2.434, 14.969], [3.03, 5.277, 14.766], [3.333, 6.431, 16.053], [7.25, 3.059, 20.525], [0.294, 6.668, 14.514], [7.627, 4.664, 20.015], [1.15, 8.881, 17.971], [5.218, 2.364, 16.707]]}, "structure_after_r2SCAN": {"cell_angstrom": [10.5, 10.5, 30.0], "elements": "Si O Si O O O O O O Si O O O O Si Si O Si O Si O O O O Si O Si Si O O Si O O Si Si Si O O O Si O Si O O O Si Si Si Si O O O O O O O O O O O Si Si O O Si O O Si O O O O Hf O O O O O O O O O O O Hf Hf Hf O Hf O O O O O Hf Hf O O Hf O Hf O O O Hf O O O O Hf Hf O O Hf O O O O Hf Hf O O Hf Hf O O Hf O O Hf O O O Hf Hf O O O Hf O Hf O Hf O O O O O O O O O Tc O O O Al O Tc O O O O Tc O Al O O Al Al O Tc", "tags": "1110101011001010111000011000011000001001101011011110011011100010000111001111212221121112122211122121222212112221222121112112111221111221122122221111111111111111111111111111", "positions_angstrom": [[5.031, 9.558, 11.188], [10.331, 0.92, 10.032], [2.51, 8.614, 11.306], [9.895, 1.526, 5.966], [6.196, 2.883, 12.366], [2.95, 8.216, 5.244], [3.985, 8.574, 11.978], [3.954, 6.67, 8.668], [8.536, 1.964, 11.66], [8.972, 0.654, 10.848], [7.539, 0.433, 5.197], [5.524, 9.154, 5.169], [1.583, 7.304, 11.432], [8.316, 4.594, 7.609], [7.771, 8.902, 12.328], [4.426, 3.384, 8.491], [4.32, 0.469, 10.86], [7.226, 4.491, 8.799], [2.084, 2.071, 10.302], [0.412, 2.685, 6.509], [1.203, 8.597, 7.155], [1.874, 0.763, 8.133], [1.94, 2.366, 6.092], [7.424, 5.863, 9.682], [8.266, 5.99, 11.07], [10.326, 4.081, 5.944], [7.068, 9.426, 5.639], [8.041, 10.284, 8.238], [0.317, 2.795, 8.137], [5.369, 8.751, 9.804], [1.3, 9.557, 13.691], [9.375, 7.399, 7.189], [2.1, 6.208, 6.738], [9.219, 7.242, 5.572], [4.06, 9.236, 5.898], [2.875, 1.327, 6.943], [0.32, 0.362, 14.116], [3.12, 4.274, 8.163], [8.546, 5.795, 5.246], [7.475, 3.21, 11.51], [6.378, 9.644, 12.071], [1.636, 7.568, 5.965], [7.879, 7.429, 11.741], [5.764, 4.244, 8.138], [7.42, 3.298, 9.874], [3.581, 1.949, 10.967], [8.265, 1.59, 6.074], [4.112, 8.274, 8.894], [0.589, 6.786, 10.266], [3.522, 2.376, 12.49], [7.874, 10.436, 9.837], [0.289, 7.352, 5.039], [3.415, 0.221, 5.899], [9.868, 5.961, 10.874], [2.78, 8.818, 9.703], [9.588, 9.929, 7.903], [7.977, 4.699, 11.995], [4.484, 2.954, 10.041], [9.013, 9.955, 12.016], [7.849, 1.303, 7.653], [10.303, 8.498, 7.952], [2.657, 5.803, 8.212], [1.423, 5.892, 9.236], [7.112, 9.356, 7.271], [8.732, 4.411, 6.065], [4.313, 8.902, 7.449], [8.168, 8.371, 5.037], [0.999, 1.676, 9.172], [1.736, 9.78, 12.152], [10.461, 8.079, 9.499], [4.19, 2.051, 7.589], [7.878, 3.098, 5.573], [4.199, 9.99, 19.209], [0.549, 7.213, 16.134], [0.81, 5.914, 21.287], [9.406, 8.971, 19.254], [0.78, 4.199, 24.95], [2.435, 3.471, 19.298], [4.281, 4.2, 24.95], [0.781, 9.449, 24.951], [9.533, 1.79, 22.941], [5.864, 0.433, 19.202], [4.818, 3.873, 17.606], [7.781, 9.448, 24.95], [2.558, 8.169, 16.483], [4.135, 4.616, 19.504], [6.042, 7.106, 20.846], [4.282, 9.448, 24.95], [2.494, 7.207, 20.862], [6.032, 9.765, 23.131], [6.03, 1.792, 22.941], [9.532, 9.765, 23.13], [2.529, 6.006, 19.266], [3.973, 8.905, 17.604], [0.568, 10.184, 19.529], [2.53, 8.298, 24.521], [4.278, 7.008, 24.888], [6.788, 1.974, 17.064], [9.532, 3.048, 24.523], [9.95, 6.465, 19.104], [4.282, 5.633, 23.42], [7.784, 4.199, 24.951], [7.784, 7.006, 24.891], [4.283, 1.758, 24.898], [9.916, 7.842, 17.689], [2.531, 4.517, 23.132], [8.301, 1.004, 14.553], [4.471, 3.014, 20.624], [9.532, 4.512, 23.128], [6.032, 3.048, 24.524], [9.532, 8.297, 24.522], [7.856, 0.724, 21.358], [0.782, 7.006, 24.895], [4.283, 0.386, 23.425], [2.526, 7.044, 22.937], [4.208, 5.817, 21.276], [0.782, 1.758, 24.896], [4.194, 0.545, 21.292], [0.73, 4.647, 19.638], [9.455, 7.521, 20.815], [2.533, 1.796, 22.943], [7.561, 8.257, 20.809], [9.334, 2.174, 20.765], [2.532, 3.05, 24.525], [0.812, 0.634, 21.323], [0.918, 8.468, 20.787], [2.496, 1.995, 20.794], [6.033, 4.516, 23.133], [6.032, 7.041, 22.939], [6.053, 1.527, 20.837], [7.918, 5.84, 21.285], [0.722, 3.145, 21.028], [6.348, 6.767, 14.557], [7.783, 0.383, 23.423], [0.781, 5.635, 23.421], [6.161, 5.518, 19.468], [2.464, 0.549, 19.316], [7.782, 1.756, 24.893], [0.783, 0.385, 23.424], [1.544, 5.841, 13.879], [7.784, 5.632, 23.421], [9.535, 7.041, 22.939], [6.032, 8.298, 24.521], [2.533, 9.769, 23.134], [7.973, 8.873, 13.984], [4.351, 4.856, 13.723], [0.494, 4.336, 17.484], [10.302, 3.316, 15.0], [0.063, 8.471, 13.804], [2.52, 3.8, 15.575], [2.402, 9.273, 14.789], [9.363, 9.642, 16.182], [0.974, 3.252, 16.201], [9.288, 4.028, 19.64], [9.103, 6.125, 14.35], [4.188, 1.194, 17.203], [4.777, 3.28, 13.284], [1.12, 1.665, 16.738], [7.661, 6.149, 15.372], [8.083, 7.144, 16.763], [9.871, 1.209, 19.183], [4.311, 8.271, 20.385], [7.274, 4.598, 15.88], [9.207, 10.118, 14.563], [5.105, 2.521, 14.947], [3.026, 5.396, 14.647], [3.336, 6.511, 15.957], [7.296, 3.05, 20.528], [0.29, 6.78, 14.456], [7.671, 4.648, 20.005], [1.165, 8.869, 17.953], [5.226, 2.422, 16.683]]}, "run_times": ["melt and quench of 2 cells with the learned potential PET-MAD, 64 runs (172 atoms): 3,551 to 6,414 s each on 4 vCPUs (AMD EPYC, Intel Xeon).", "r²SCAN relaxation, 128 runs (172 atoms): 168 to 1,793 s each on 16 vCPUs (AMD EPYC, Intel Xeon).", "HSE06 single point, 2 runs (172 atoms): 1,101 to 1,253 s each on 16 vCPUs (AMD EPYC, Intel Xeon)."]}